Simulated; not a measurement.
{"formula": "AuAs2", "space_group": "C2/c", "property": "Mössbauer parameters", "of": {"nucleus": "197Au"}, "method": {"name": "r²SCAN", "program": "dft", "known_error": "Those of linear gold(I) were 11 to 38% too small, and those of square-planar gold(III) up to 1.9 mm/s off, most of all where the measured one is near zero."}, "notes": ["Spin–orbit coupling is left out, which can move the gradients at and beside Au. In our tests it moved some heavy elements' by next to nothing, and Bi's in Bi₂Se₃ by over half."], "structure": {"cell": {"a": 7.294, "b": 6.533, "c": 6.556, "beta": 122.91}, "sites": [["Au", "4c", 0.25, 0.25, 0], ["As", "8f", 0.1979, 0.1185, 0.3389]], "relaxed_in": "r²SCAN", "starting_structure": "a calculated one, made by putting other elements into a structure from the Materials Project or the Crystallography Open Database and relaxing it with the learned potential PET-OMat"}, "values": {"sites": {"Au": {"isomer_shift_mm_per_s": null, "quadrupole_splitting_mm_per_s": 3.59, "Vzz_1e21_V_per_m2": 33.7, "asymmetry": 0.15, "Vzz_axis": "at 86° to its shortest bond (to As)"}}}, "ground_state": {"method": "r²SCAN", "program": "dft", "energy_above_hull_meV_per_atom": 5, "magnetic_order": "none"}, "notes_on_the_results": {"notes": ["The parameters are for atoms at rest. Velocities are for the γ ray of 77.3 keV. The splitting has the sign of eQVzz, for the ground level's tabulated quadrupole moment Q of +547 mb (Stone, IAEA, INDC(NDS)-0833, 2021).", "At Au the isomer shift comes out as +1.86 mm/s.", "By Löwdin's projections in the DFT code, Au's d orbitals hold 9.60 electrons, and dxy + dx²−y² − (dxz + dyz)/2 − dz² is −0.19, with z along the axis of Vzz. These counts move charge from anions to cations, so they compare only between sites with like neighbours, and to about 0.03 electron. A positive imbalance makes Vzz more positive, but uneven p orbitals, which aren't counted, often outweigh it.", "The isomer shift is against a source in Pt, from the density at the nucleus by a straight line that is fitted to the measured shifts of 12 sites. It misses those by nearly a fifth of their range, so the shift isn't given as a value."]}, "run_times": {"this_property": ["r²SCAN single point with electric field gradients (6 atoms, 3,072 k-points): 28 s on 16 vCPUs (Intel Xeon).", "r²SCAN single point with electric field gradients on a coarser k-mesh as a check (6 atoms, 1,440 k-points): 1.9 min on 4 vCPUs (Intel Xeon).", "r²SCAN single point (6 atoms, 704 k-points): 37 s on 4 vCPUs (AMD EPYC).", "Together these used 18 vCPU-minutes."]}}